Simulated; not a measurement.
{"formula": "CuInZrSe3", "space_group": "Cmcm", "property": "phonon spectrum", "method": {"name": "harmonic phonons by finite displacements in r²SCAN", "program": "The DFT code for the forces and phonopy 4.13 for the interpolation, with our own scripts for the force constants and sums", "known_error": "In our tests of r²SCAN on insulators without moments, the highest optical frequency at Γ, without any longitudinal shift, was typically 1.3% from the measured one (91 crystals) and the entropy at 298 K 1.2% (62), with nine in ten within about 6 and 4%, but one soft polar mode was 30% too low."}, "notes": ["The force constants are from frozen waves at 6 distinct wavevectors, on a superlattice that is at least 7 Å across.", "The LO–TO splitting is from Born charges and ε∞ found by perturbation theory with r²SCAN.", "The optical frequencies at Γ are without the shift of the longitudinal modes.", "The sums over the modes are given whether or not the crystal survives to each temperature, and leave out anharmonicity and thermal expansion.", "An instability between the calculated wavevectors could be missed, as could a weak one to a uniform strain.", "The Debye temperature is that of a Debye spectrum with the same mean frequency, and can lie far from the usual one, which rests on the sound waves.", "The dispersion's lines are in the reciprocal axes of the conventional cell, and run from Γ up to the wave that doubles the primitive cell. A point with * is interpolated, which is least sure for the lowest branches, and can make a real mode imaginary. At ζ = 0 the longitudinal modes have their shift for that direction. On a superlattice under 10 Å across, a low mode with * can be off by half or more, as one was in our test of HfVGe.", "Wavevectors q are in the reciprocal axes of the conventional cell. After ≡ comes the shortest equivalent one.", "The remaining notes are on the crystal's structure and ground state.", "r²SCAN puts Cu's and Ag's filled d levels too high, so such a compound's gap is typically 0.6 to 1.1 eV too narrow, and can close."], "caution": "Some of these results are doubtful; see the notes after them.", "values": {"has_imaginary_modes": null, "highest_frequency_cm-1": 244, "optical_frequencies_at_gamma_cm-1": [25, 27, 30, 47, 48, 54, 54, 64, 64, 66, 68, 69, 87, 91, 98, 102, 131, 132, 148, 150, 153, 160, 170, 170, 172, 179, 190, 194, 194, 208, 208, 221, 227], "highest_longitudinal_frequency_at_gamma_cm-1": 244, "frequencies_at_zone_boundary_cm-1": {"q = (1, 0, 0) ≡ (0, 1, 0)": [6, 25, 28, 30, 34, 34, 38, 48, 58, 58, 64, 66, 69, 74, 85, 85, 94, 98, 103, 131, 131, 147, 151, 154, 162, 169, 171, 172, 179, 190, 193, 194, 201, 207, 220, 244], "q = (1/2, 1/2, 0)": [16, 18, 36, 37, 54, 61, 67, 71, 73, 73, 76, 79, 82, 87, 94, 124, 125, 138, 139, 142, 143, 152, 160, 160, 162, 173, 176, 179, 182, 186, 192, 193, 199, 200, 212, 214], "q = (1/2, 1/2, 1/2)": [17, 17, 36, 36, 60, 60, 73, 73, 76, 76, 78, 78, 89, 89, 118, 118, 124, 124, 140, 140, 146, 146, 156, 156, 174, 174, 176, 176, 188, 188, 195, 195, 195, 195, 214, 214], "q = (0, 0, 1/2)": [19, 19, 25, 25, 41, 41, 42, 42, 56, 56, 65, 65, 74, 74, 84, 84, 101, 101, 120, 120, 132, 132, 154, 154, 171, 171, 174, 174, 188, 188, 201, 201, 218, 218, 227, 227], "q = (1, 0, 1/2) ≡ (0, 1, 1/2)": [27, 27, 28, 28, 40, 40, 47, 47, 54, 54, 65, 65, 74, 74, 88, 88, 101, 101, 121, 121, 131, 131, 153, 153, 170, 170, 174, 174, 187, 187, 193, 193, 212, 212, 233, 233]}, "dispersion_cm-1": {"(ζ, 0, 0)": {"ζ = 0": [0, 0, 0, 25, 27, 35, 47, 48, 54, 54, 64, 65, 66, 68, 69, 87, 91, 98, 131, 133, 148, 150, 153, 160, 167, 170, 170, 179, 190, 193, 194, 200, 208, 208, 221, 227], "ζ = 1/2*": [14, 19, 34, 39, 57, 61, 64, 71, 71, 75, 75, 79, 82, 88, 94, 124, 125, 138, 139, 142, 143, 152, 160, 160, 161, 173, 176, 179, 181, 188, 192, 192, 199, 200, 212, 214], "ζ = 1": [6, 25, 28, 30, 34, 34, 38, 48, 58, 58, 64, 66, 69, 74, 85, 85, 94, 98, 103, 131, 131, 147, 151, 154, 162, 169, 171, 172, 179, 190, 193, 194, 201, 207, 220, 244]}, "(0, ζ, 0)": {"ζ = 0": [0, 0, 0, 25, 27, 30, 47, 48, 54, 64, 64, 66, 68, 69, 86, 87, 96, 98, 102, 131, 133, 148, 150, 154, 160, 170, 171, 172, 179, 190, 193, 194, 208, 208, 221, 244], "ζ = 1/2*": [10, 19, 26, 28, 31, 32, 40, 43, 56, 64, 64, 66, 68, 70, 86, 87, 95, 98, 103, 131, 132, 148, 151, 154, 160, 169, 171, 172, 179, 190, 193, 194, 205, 208, 221, 244], "ζ = 1": [6, 25, 28, 30, 34, 34, 38, 48, 58, 58, 64, 66, 69, 74, 85, 85, 94, 98, 103, 131, 131, 147, 151, 154, 162, 169, 171, 172, 179, 190, 193, 194, 201, 207, 220, 244]}, "(0, 0, ζ)": {"ζ = 0": [0, 0, 0, 26, 27, 30, 47, 48, 54, 54, 64, 65, 66, 69, 87, 91, 98, 101, 102, 131, 133, 148, 153, 160, 170, 170, 172, 179, 190, 193, 194, 207, 208, 208, 227, 230], "ζ = 1/4*": [9, 17, 23, 27, 32, 37, 46, 50, 51, 55, 60, 64, 66, 76, 85, 89, 99, 102, 106, 131, 132, 141, 151, 158, 170, 171, 172, 177, 188, 191, 198, 204, 211, 216, 226, 229], "ζ = 1/2": [19, 19, 25, 25, 41, 41, 42, 42, 56, 56, 65, 65, 74, 74, 84, 84, 101, 101, 120, 120, 132, 132, 154, 154, 171, 171, 174, 174, 188, 188, 201, 201, 218, 218, 227, 227]}}, "density_of_states": {"bin_width_cm-1": 20, "percent_of_modes": [2, 9, 9, 14, 9, 3, 11, 9, 13, 11, 9, 1, 0]}, "mean_frequency_cm-1": 121, "mean_frequency_by_element_cm-1": {"Cu": 126, "In": 42, "Zr": 136, "Se": 141}, "debye_temperature_of_the_mean_frequency_K": 233, "widest_gap_cm-1": 0, "zero_point_energy_meV_per_atom": 22.6, "vibrational_free_energy_meV_per_atom": {"50 K": 21, "100 K": 14, "200 K": -14, "298 K": -53, "600 K": -218, "1000 K": -495}, "vibrational_entropy_J_per_K_mol_atoms": {"50 K": 8.2, "100 K": 18.8, "200 K": 33.6, "298 K": 43.0, "600 K": 60.2, "1000 K": 72.8}, "isochoric_heat_capacity_J_per_K_mol_atoms": {"50 K": 11.3, "100 K": 18.9, "200 K": 23.1, "298 K": 24.1, "600 K": 24.7, "1000 K": 24.9}, "isochoric_specific_heat_at_298_K_J_per_g_K": 0.285, "mean_on_site_force_constant_N_per_m": {"Cu": 72, "In": 15, "Zr": 116, "Se": 104}, "rms_displacement_along_one_axis_at_298_K_Å": null, "rms_displacement_along_one_axis_at_0_K_Å": null, "rms_displacement_by_axis_at_298_K_Å": null}, "structure": {"cell": {"a": 3.845, "b": 14.425, "c": 10.137}, "sites": [["Cu", "4c", 0, 0.4647, 0.25], ["In", "4c", 0, 0.749, 0.25], ["Zr", "4a", 0, 0, 0], ["Se", "4c", 0, 0.0691, 0.25], ["Se", "8f", 0, 0.3716, 0.0532]], "relaxed_in": "r²SCAN", "starting_structure": "a calculated one from the Alexandria database"}, "ground_state": {"method": "r²SCAN", "program": "dft", "energy_above_hull_meV_per_atom": 51, "magnetic_order": "none"}, "notes_on_the_results": {"notes": ["The mode of 6 cm⁻¹ at the zone-boundary point q = (1, 0, 0) ≡ (0, 1, 0) is within the calculation's noise of zero, and so might be imaginary.", "The zone's boundary is listed only where a wave doubles the cell. The softest mode there has 36% of its kinetic energy on Se, 31% on Zr and 27% on In, and moves the atoms mostly along c. Zr moves furthest.", "The spectrum has no gap wider than 6 cm⁻¹.", "A mode at Γ or on the zone's boundary is too soft, beside the calculation's noise, to be sure of its frequency or that it's real, so the displacements are unsettled and may be far off, and the sums at 50 to 200 K are less sure than the rest."]}, "run_times": {"this_property": ["r²SCAN single point (12 atoms, 192 k-points): 29 s on 4 vCPUs (AMD EPYC).", "r²SCAN single point, 56 runs: from 18 s (12 atoms, 192 k-points) to 98 s (24 atoms, 96 k-points) on 16 vCPUs (AMD EPYC), summing to 45 min.", "r²SCAN DFPT permittivity and Born charges with their ground state (12 atoms, 144 k-points, further k-points of its own for the field's response): 75 s on 16 vCPUs (AMD EPYC).", "phonopy, phonon spectrum and thermal properties from given force constants (12 atoms): 3 s on 4 vCPUs (AMD EPYC).", "phonopy, phonon density of states from given force constants (12 atoms): 2 s on 4 vCPUs (AMD EPYC).", "phonopy, phonon dispersion from given force constants (12 atoms): 1 s on 4 vCPUs (AMD EPYC).", "Together these used 12 vCPU-hours."]}}